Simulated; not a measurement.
{"formula": "K2Se", "space_group": "Fm-3m", "property": "relaxed structure and ground state", "method": {"name": "r²SCAN0", "program": "dft", "in_general": "The crystal is relaxed with density functional theory in a plane-wave PAW code, using r²SCAN0, a hybrid of r²SCAN with a quarter of exact exchange, with spin. DFT starts from a learned potential's guess (PET-MAD or PET-OMat) where that lies near the starting structure, and from the starting structure too where the guess goes far. A few collinear magnetic orders are tried wherever a moment survives, and the relaxation keeps the starting symmetry unless such an order lowers it. All this is at 0 K, for perfectly ordered crystals, without zero-point energy, spin–orbit coupling, a Hubbard U or long-range dispersion forces. Here r²SCAN relaxes each crystal first and searches its magnetic orders. r²SCAN0 then relaxes it again on a coarser k-mesh, and its energy is corrected to the usual mesh by the change that r²SCAN shows between the two. In HSE06, where we tested it, that leaves an error of about 2 meV per atom in an insulator, and up to 20 in a metal. Where both functionals give a crystal no moments and a gap of over 0.15 eV, and r²SCAN shows that the coarser mesh displaces its structure, that is corrected in the same way."}, "structure": {"cell": {"a": 7.666}, "sites": [["K", "8c", 0.25, 0.25, 0.25], ["Se", "4a", 0, 0, 0]], "relaxed_in": "r²SCAN0", "starting_structure": "a measured one from the Crystallography Open Database", "before_relaxation": {"space_group": "Fm-3m", "cell": {"a": 7.676}, "sites": [["K", "8c", 0.25, 0.25, 0.25], ["Se", "4a", 0, 0, 0]]}}, "values": {"volume_Å3_per_atom": 37.55, "density_g_per_cm3": 2.32, "formation_energy_eV_per_atom": -1.341, "band_gap_eV": 3.88, "least_direct_gap_eV": 4.0, "magnetic_order": "none"}, "measured": ["Measured at an unlisted temperature: a = 7.676 Å (Zintl et al., Zeitschrift für Elektrochemie und angewandte physikalische Chemie 40, 588, 1934; COD 1011376). Cells that old were often given in kX units, and so may be 0.2% too short. The relaxed volume is 0.4% smaller."], "notes_on_the_results": {"notes": ["Relaxed K₂Se: space group Fm-3m, 3 atoms in the primitive cell, 37.55 Å³ per atom, 2.32 g/cm³", "Neighbours: K has 4 Se at 3.32 Å [KSe₄ tetrahedron]. Se has 8 K at 3.32 Å [SeK₈ cube]. The shortest K–K distance is 3.83 Å.", "Formation energy: −1.341 eV per atom, from bcc K (space group Im-3m) and trigonal Se (space group P3_121).", "Magnetism: no moments.", "r²SCAN had relaxed the crystal to 37.78 Å³ per atom.", "Band gap (r²SCAN0): 3.88 eV, indirect, from X to Γ. The least direct gap is 4.00 eV, at Γ. On this structure r²SCAN's gap is 2.56 eV, and its least direct gap is 2.69 eV."]}, "run_times": {"this_calculation": ["r²SCAN single point, 3 runs (3 atoms): from 2 s (7×7×7 k-mesh) to 5 s (5×5×5 k-mesh, spin-polarised) on 4 vCPUs, summing to 10 s.", "r²SCAN relaxation, 2 runs (3 atoms): 4 s (7×7×7 k-mesh, 2 steps) and 5 s (5×5×5 k-mesh, 4 steps) on 4 vCPUs (Intel Xeon).", "r²SCAN0 relaxation (3 atoms, 4×4×4 k-mesh, 4 steps): 20 s on 16 vCPUs (Intel Xeon).", "r²SCAN single point with band energies, 2 runs (3 atoms, 5×5×5 k-mesh): 2 s (bands at 12 k-points) and 3 s (bands at 30 k-points) on 4 vCPUs (Intel Xeon).", "r²SCAN0 single point with band energies (3 atoms, 5×5×5 k-mesh, bands at 2 k-points): 8 s on 16 vCPUs (AMD EPYC).", "Together these used 9.1 vCPU-minutes."]}}